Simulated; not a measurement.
{"formula": "Li8CuN3", "space_group": "C2/m", "property": "Bader charges", "method": {"name": "r²SCAN, with Bader's analysis of the density", "program": "our DFT code", "known_error": "In our tests on over 100 crystals, our DFT code's and VASP's mean charges of an element differed by 0.01 e in the median, and by about 0.3 e at most, in perchlorates, where our DFT code's match a calculation with all the electrons."}, "notes": ["Sites are numbered by element in the order of the structure's list, and are given only where an element's atoms differ by 0.05 e or more.", "A Bader charge is not an oxidation state: in a salt it's usually smaller, and in an alloy it also counts how the atoms share the space.", "Our own script averages the atoms' charges, and gives any maximum of the density on a bond between two like atoms of a non-metal or metalloid to those atoms."], "values": {"mean_charges_e": {"Li": 0.85, "Cu": 0.0, "N": -2.26}, "charges_of_unlike_sites_e": {"N1": -2.51, "N2": -2.14}, "mean_basin_volumes_Å3": {"Li": 3.5, "Cu": 22.5, "N": 26.1}}, "structure": {"cell": {"a": 9.814, "b": 3.625, "c": 7.311, "beta": 98.74}, "sites": [["Li", "4i", 0.0339, 0, 0.3711], ["Li", "4i", 0.3038, 0, 0.9746], ["Li", "4i", 0.3267, 0, 0.3366], ["Li", "4i", 0.3887, 0, 0.7212], ["Cu", "2a", 0, 0, 0], ["N", "2d", 0, 0.5, 0.5], ["N", "4i", 0.1631, 0, 0.1644]], "relaxed_in": "r²SCAN", "starting_structure": "a calculated one from the Alexandria database"}, "ground_state": {"method": "r²SCAN", "program": "our DFT code", "energy_above_hull_meV_per_atom": 0, "magnetic_order": "none"}, "notes_on_the_results": {"notes": ["The remaining notes are on the crystal's structure and ground state.", "At its size, the gap in r²SCAN is typically 20 to 40% too narrow, by our tests, and can be under half the real one."]}, "run_times": {"this_property": ["Our DFT code, r²SCAN single point with Bader charges (12 atoms, 300 k-points): 24 s on 4 vCPUs (Intel Xeon)."]}}